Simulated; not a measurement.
{"series": "A molecule breaks one of a surface atom's bonds (the proton's relay: none; the surface: Si(110), with one H on each top Si atom; the site: 1; the bond: to *Si (a back bond); the atom's end groups: Cl; the atom's bonds to the solid: 3)", "what_changes": "the etchant", "about": "These values are gathered from the members' own records, and the series may have further members that aren't given here. A pair of members is compared in the methods that have both. The methods disagree on it if two put it in opposite orders, each by more than any stated margin, and it's otherwise too close to tell if one is within that margin. Signs are counted likewise. A percentage is null where the mean size is within the margin. Agreement between methods doesn't show that they're right.", "quantities": [{"quantity": "the reaction energy, in eV", "methods_and_checks": [{"for": ["Cl₂"], "about": "Plane-wave PAW DFT on slabs in VASP 6.6.1, with no zero-point terms. A learned potential proposed the structures, r²SCAN+rVV10 converged them, and any other method is a single point on those. Where 17 saddles from the same search were set against experiments, mostly for small molecules on silicon and metals, r²SCAN+rVV10's energy from the gas was off by 0.38 eV on average (70% of their mean size), and too low in 16. Against seven measured activation energies of eliminations from silanes, halodisilanes and germanes in the gas, r²SCAN+rVV10 with zero-point terms was off by 0.18 eV on average (8%), and missed our mark on the changes between like reactions (0.28 eV off, or about 100% of their mean size). On those molecules ωB97M-V (7%) and CCSD(T) (5%) met our marks. The highest step of one atom's removal didn't predict the measured activation energies of eight whole etches of Si and SiO₂, and missed our mark. Three of those, all by halogens or their atoms, had a stage for which no path to a stable product was found, and the other five were off by 0.8 eV on average (about 80%). These checks, and any counts of repeated searches, are from calculations in our DFT code, another code. The quickest 26 of 28 steps that were searched afresh in both codes had the same sort of outcome, though in one a search found only a part of the path. Their r²SCAN+rVV10 barriers and other energies differed by a mean 0.018 eV (under 2%), and by at most 0.05 eV but for two reaction energies (0.13 and 0.28 eV), whose searches probably found different products. The other 2 weren't compared. RPBE has no dispersion term, so can put a state that dispersion binds, as it does a large adsorbed molecule, far too high. The methods' agreement is therefore also counted without it."}, {"for": ["HCl"], "about": "Plane-wave PAW DFT on slabs in VASP 6.6.1, with no zero-point terms. A learned potential proposed the structures, r²SCAN+rVV10 converged them, and any other method is a single point on those. Where 17 saddles from the same search were set against experiments, mostly for small molecules on silicon and metals, r²SCAN+rVV10's energy from the gas was off by 0.38 eV on average (70% of their mean size), and too low in 16. Against seven measured activation energies of eliminations from silanes, halodisilanes and germanes in the gas, r²SCAN+rVV10 with zero-point terms was off by 0.18 eV on average (8%), and missed our mark on the changes between like reactions (0.28 eV off, or about 100% of their mean size). On those molecules ωB97M-V (7%) and CCSD(T) (5%) met our marks. The highest step of one atom's removal didn't predict the measured activation energies of eight whole etches of Si and SiO₂, and missed our mark. Three of those, all by halogens or their atoms, had a stage for which no path to a stable product was found, and the other five were off by 0.8 eV on average (about 80%). These checks, and any counts of repeated searches, are from calculations in our DFT code, another code. The quickest 26 of 28 steps that were searched afresh in both codes had the same sort of outcome, though in one a search found only a part of the path. Their r²SCAN+rVV10 barriers and other energies differed by a mean 0.018 eV (under 2%), and by at most 0.05 eV but for two reaction energies (0.13 and 0.28 eV), whose searches probably found different products. The other 2 weren't compared. RPBE has no dispersion term, so can put a state that dispersion binds, as it does a large adsorbed molecule, far too high. The methods' agreement is therefore also counted without it. A value “on a cluster” is a hybrid's on the slab, corrected to the named method on a cluster that is cut from it, and so isn't independent of that hybrid's."}], "members": [{"member": "Cl₂", "note": "Its own record lists a doubt. A search for the etchant's first reaction there has a record of its own.", "r²SCAN+rVV10": -2.45, "HSE06-D3(BJ)": -2.33, "rev-vdW-DF2": -2.3, "RPBE": -1.63}, {"member": "HCl", "r²SCAN+rVV10": -0.46, "CCSD(T) on a cluster": -0.39, "HSE06-D3(BJ)": -0.36, "rev-vdW-DF2": -0.44, "RPBE": -0.1, "ωB97M-V on a cluster": -0.5}], "agreement": {"margin": 0.03, "all methods but RPBE and CCSD(T) on a cluster and ωB97M-V on a cluster": {"on_each_member's_sign": {"agree": 2, "disagree": 0}, "on_each_pair's_order": {"agree": 1, "disagree": 0}}, "all methods": {"on_each_member's_sign": {"agree": 2, "disagree": 0}, "on_each_pair's_order": {"agree": 1, "disagree": 0}}, "HSE06-D3(BJ) against r²SCAN+rVV10": {"on_each_member's_sign": {"agree": 2, "disagree": 0}, "on_each_pair's_order": {"agree": 1, "disagree": 0}, "mean_difference": 0.11, "mean_absolute_difference_as_percent_of_the_mean_size": 7.6, "mean_absolute_difference_in_changes_between_members_as_percent_of_their_mean_size": 1.0}, "rev-vdW-DF2 against r²SCAN+rVV10": {"on_each_member's_sign": {"agree": 2, "disagree": 0}, "on_each_pair's_order": {"agree": 1, "disagree": 0}, "mean_difference": 0.085, "mean_absolute_difference_as_percent_of_the_mean_size": 5.8, "mean_absolute_difference_in_changes_between_members_as_percent_of_their_mean_size": 6.5}, "RPBE against r²SCAN+rVV10": {"on_each_member's_sign": {"agree": 2, "disagree": 0}, "on_each_pair's_order": {"agree": 1, "disagree": 0}, "mean_difference": 0.59, "mean_absolute_difference_as_percent_of_the_mean_size": 40.5, "mean_absolute_difference_in_changes_between_members_as_percent_of_their_mean_size": 23.1}}}]}